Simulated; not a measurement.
{"formula": "Hf3Cu2Au", "space_group": "P4mm", "property": "orbital make-up of the electronic states", "method": {"name": "r²SCAN, with Löwdin's projections of the states", "program": "our DFT code", "known_error": "In our tests on 61 crystals, our DFT code and VASP agreed within 0.05 eV on a centre and 1 point on a share nine times in ten, but another choice of orbitals often changes a share by 10 to 60% of itself, and typically moves a centre by 0.1 eV, or by 0.3 for an early metal's d and 0.7 for a metal's p."}, "notes": ["Our DFT code projects the states on free atoms' orbitals, made orthogonal by Löwdin's method, and our own script averages over energy, so counts and shares are approximate.", "A shell's centre is the mean energy of the middle 80% of its filled states, over all its element's atoms, and its marks are the means around their 10% and 90% points. Its count includes its share of the bonds, so a formally empty shell has one too.", "Energies are from the Fermi level, and states are counted down to −12 eV, or −17 for Hf 5d. A shell may have gaps between its marks, so its centre is a mean and needn't be a level. Weight in a distant band can pull a mark far out, and the centre too.", "Densities of states are of both spins, and are converged to about 5%, except beside narrow peaks and in dips. Those at the Fermi level are averaged over about 0.1 eV, so beside a steep edge they take in its tail.", "The rest of the states lies in shells that aren't named, such as most elements' outer s, or in no orbital, as between the atoms. Most metals' empty p shells aren't projected on, so their neighbours' counts and shares take in part of that weight.", "These states are calculated without spin–orbit coupling, which would split Au 5d and Hf 5d."], "caution": "The crystal's structure or ground state is in some doubt; see the notes after the results.", "structure": {"cell": {"a": 3.313, "c": 9.66}, "sites": [["Hf", "1a", 0, 0, 0], ["Hf", "1a", 0, 0, 0.3313], ["Hf", "1b", 0.5, 0.5, 0.5352], ["Cu", "1a", 0, 0, 0.6904], ["Cu", "1b", 0.5, 0.5, 0.1614], ["Au", "1b", 0.5, 0.5, 0.8361]], "relaxed_in": "r²SCAN", "starting_structure": "a calculated one from the Open Quantum Materials Database"}, "values": {"filled_shells": {"Hf 5d": {"electrons_per_atom": 3.1, "centre_eV": -2.03, "lower_mark_eV": -5.2, "upper_mark_eV": -0.4}, "Cu 3d": {"electrons_per_atom": 9.7, "centre_eV": -3.35, "lower_mark_eV": -4.2, "upper_mark_eV": -2.5}, "Au 5d": {"electrons_per_atom": 9.5, "centre_eV": -5.67, "lower_mark_eV": -6.6, "upper_mark_eV": -3.5}}, "states_at_the_fermi_level_per_eV_per_atom": 0.66, "mean_states_per_eV_per_atom_in_ranges_from_the_fermi_level": {"−1.5 to 0 eV": 0.7, "−0.3 to 0 eV": 0.63, "0 to 0.3 eV": 0.57, "0 to 1.5 eV": 0.52}, "shares_at_the_fermi_level_percent": {"Hf 5d": 64, "Cu 3d": 5, "Au 5d": 2, "the rest": 28}, "states_at_the_fermi_level_per_eV_per_atom_of_its_element": {"Hf 5d": 0.86, "Cu 3d": 0.1, "Au 5d": 0.074}}, "ground_state": {"method": "r²SCAN", "program": "our DFT code", "energy_above_hull_meV_per_atom": 72, "magnetic_order": "ferromagnetic", "kind_of_order_is_decided_in_this_method": false}, "notes_on_the_results": {"notes": ["Within 1.5 eV of the Fermi level the density of states, per eV and atom and averaged over about 0.1 eV, is highest (1.05) at −0.95 eV. It stays above half of that from −1.18 to +0.18 eV. Within 1.5 eV of the Fermi level it is lowest (0.36) at +0.60 eV.", "The remaining notes are on the crystal's structure and ground state.", "The magnetic order is undecided, since a rougher run with opposed spins, which are slight within the atomic spheres, ended near or below parallel spins and wasn't followed up. DFT often gives a metal weak moments that the real one lacks, so this one's may not be real."]}, "run_times": {"this_property": ["Our DFT code, r²SCAN single point with density of states, 2 runs (6 atoms, 2,800-point k-mesh for the density of states, spin-polarised): 63 s (484 k-points) and 3.4 min (1,536 k-points) on 16 vCPUs (AMD EPYC)."]}}